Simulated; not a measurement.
{"formula": "LaPuCl6", "space_group": "P-6", "property": "refractive index and optical absorption", "method": {"name": "r²SCAN+rVV10 by independent particles, moved to HSE06's gap, without excitons, local fields, phonons or spin–orbit coupling", "program": "dft", "known_error": "We have no test on magnets, and in our tests on 54 other crystals with direct gaps over 1.2 eV, it missed the refractive index measured below the gap by 3% on average."}, "notes": ["Spin–orbit coupling, which is left out, splits a partly filled f shell, and may change the gap and this spectrum markedly.", "The onsets share the error of HSE06's gap. We have no test on such magnets, and in our tests on four magnetic dioxides of actinides HSE06 missed the measured gap by 0.3 eV on average.", "The remaining notes are on the crystal's structure and ground state.", "A partly filled 5f shell has several states in r²SCAN, and a calculation can end in one that is up to 0.1 eV per atom above the lowest, with another gap and another ranking of the magnetic orders.", "r²SCAN puts the filled 5f levels of plutonium too high and the empty ones too low, so the real gap may be much wider than r²SCAN's, as it was by 1.5 to 2 eV in our tests of three dioxides.", "With spin–orbit coupling a gap in r²SCAN+rVV10 is usually too narrow, so it needn't be nearer the real one than the gap without.", "r²SCAN+rVV10 can choose the wrong magnetic order, or give one to a crystal that really has none."], "caution": "Some of these results are doubtful; see the notes after them.", "values": {"refractive_index_at_long_wavelengths": 1.85, "electronic_permittivity": 3.43, "refractive_index_at_589_nm": 1.88, "refractive_index_at_589_nm_by_polarisation": {"across c": 1.86, "along c": 1.91}, "birefringence_at_long_wavelengths": 0.045, "birefringence_at_589_nm": 0.053, "abbe_number": 41, "onset_of_direct_absorption_at_1_per_μm_eV": 3.43, "onset_above_band_gap_eV": 0.14, "onset_of_direct_absorption_at_10_per_μm_eV": 6.96, "direct_absorption_at_589_nm_per_μm": 0, "efficiency_of_an_ideal_solar_cell_0.5_μm_thick_by_direct_absorption_percent": 1.0}, "structure": {"cell": {"a": 7.397, "c": 4.321}, "sites": [["La", "1a", 0, 0, 0], ["Pu", "1d", "1/3", "2/3", 0.5], ["Cl", "3j", 0.0557, 0.4231, 0], ["Cl", "3k", 0.2834, 0.2525, 0.5]], "relaxed_in": "r²SCAN+rVV10", "starting_structure": "a calculated one from the Open Quantum Materials Database"}, "ground_state": {"method": "r²SCAN+rVV10", "program": "dft", "energy_above_hull_meV_per_atom": 3, "magnetic_order": "ferromagnetic", "kind_of_order_is_decided_in_this_method": false}, "notes_on_the_results": {"notes": ["Every transition is moved up by 2.53 eV, which makes the least direct gap 3.43 eV, as in HSE06. The band gap in HSE06 is 3.29 eV, and without phonons nothing is absorbed between the two.", "The transition across r²SCAN+rVV10's least direct gap, at L, is forbidden or nearly so: its Kane energy 2|p|²/m is under 0.01 eV. No transition at that point up to 3.0 eV higher has a mean Kane energy of 1 eV.", "The polarisations' onsets lie close together: their spread, from where one reaches 1 per μm to where all do, is 0.03 eV.", "Up to 10 eV, the mean ε₂, smoothed by 0.1 eV, has peaks of 0.36 at 3.5 eV and 0.46 at 5.5 eV.", "The shift exceeds the gap that it corrects, so the strength of the absorption near the edge is uncertain. Where that absorption is strong, the index is uncertain too, even at long wavelengths. In a magnet one shift for all transitions is crude, and those within an ion's own shell, which colour many such crystals, are missing. Its magnetic order, with its orbitals, has less symmetry than the given structure, and so adds to any difference between polarisations. Domains, or warmth, would average that part out. With Pu, spin–orbit coupling could lower the edge by anything from almost nothing to about 1.2 eV, and no value from this spectrum is corrected for that. If p, d or f levels of Pu form a band edge, spin–orbit coupling mixes them, which can brighten a weak or forbidden transition, though not one that parity forbids. r²SCAN+rVV10 misplaces the f levels of La and Pu, so the transitions from or to them are unreliable.", "The order of its spins splits polarisations that the given structure makes alike, so the spread of the onsets is unsure, and the birefringence may owe something to that order.", "The remaining notes are on the crystal's structure and ground state.", "The ground state's moments on plutonium are the spins alone, without the orbital moments that spin–orbit coupling brings. The real moments on plutonium, and their order, may be quite different, or they may vanish.", "The magnetic order is undecided, since the lowest states are too close to rank with confidence.", "A distortion to a lower symmetry strains the crystal by up to 0.4% and shifts atoms by up to 0.03 Å, which is averaged out in the structure that is given."]}, "run_times": {"this_property": ["HSE06 single point with band energies, 2 runs (8 atoms, 45 k-points, bands at 10 k-points, spin-polarised): 4.2 to 8.0 min each on 16 vCPUs (Intel Xeon).", "PBEsol+U single point, 2 runs (8 atoms, 12 k-points, spin-polarised): 15 to 24 s each on 4 vCPUs (Intel Xeon).", "PBEsol+U search for the lowest filling of the orbitals (8 atoms, 12 k-points, spin-polarised, light settings): 37 s on 4 vCPUs (Intel Xeon).", "r²SCAN+rVV10 single point with independent-particle optics, 2 runs (8 atoms, 180 k-points, spin-polarised): 46 s (1 k-point for the optics, 37 empty bands) and 1.8 min (62 empty bands, k·p interpolation between the k-points) on 16 vCPUs (AMD EPYC).", "Together these used 4.0 vCPU-hours."]}}